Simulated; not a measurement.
{"formula": "PbCdSnBr6", "space_group": "P4_2nm", "property": "electric field gradients and quadrupole couplings", "method": {"name": "r²SCAN+rVV10", "program": "dft", "known_error": "In our tests on 74 crystals, 83 quadrupole couplings of various elements lay typically 10% from the measured ones, and within 25% four times in five, though small ones can be far off."}, "notes": ["The gradients are for atoms at rest. Vzz is the tensor's principal value of largest size. A coupling is the size of eQVzz/h, for the isotope's tabulated quadrupole moment Q (Stone, IAEA, INDC(NDS)-0833, 2021). A site's number counts its element's sites in the structure's order.", "Spin–orbit coupling is left out, which can move the gradients at and beside Pb and Sn. In our tests it moved some heavy elements' by next to nothing, and Bi's in Bi₂Se₃ by over half.", "We haven't compared a gradient at Pb with measurement, so the known error doesn't cover it.", "The remaining notes are on the crystal's structure and ground state.", "Without spin–orbit coupling, the gap in r²SCAN+rVV10 of a halide of Tl or Pb is typically about 10% too narrow.", "With spin–orbit coupling a gap in r²SCAN+rVV10 is usually too narrow, so it needn't be nearer the real one than the gap without."], "caution": "Some of these results are doubtful; see the notes after them.", "values": {"sites": {"Pb": {"Vzz_1e21_V_per_m2": -5.34, "asymmetry": 0.2}, "Cd": {"Vzz_1e21_V_per_m2": -1.21, "asymmetry": 0.1}, "Sn": {"Vzz_1e21_V_per_m2": -2.14, "asymmetry": 0.16}, "Br1": {"Vzz_1e21_V_per_m2": -21.3, "asymmetry": 0.28, "Vzz_axis": "at right angles to c", "isotope": "79Br", "quadrupole_coupling_size_MHz": 159, "highest_NQR_line_MHz": 80.7}, "Br2": {"Vzz_1e21_V_per_m2": -21.9, "asymmetry": 0.56, "Vzz_axis": "at right angles to c", "isotope": "79Br", "quadrupole_coupling_size_MHz": 164, "highest_NQR_line_MHz": 86.1}, "Br3": {"Vzz_1e21_V_per_m2": -21.8, "asymmetry": 0.83, "Vzz_axis": "at right angles to c", "isotope": "79Br", "quadrupole_coupling_size_MHz": 163, "highest_NQR_line_MHz": 90.3}}}, "structure": {"cell": {"a": 6.869, "c": 13.038}, "sites": [["Pb", "2a", 0, 0, 0], ["Cd", "2a", 0, 0, 0.3335], ["Sn", "2a", 0, 0, 0.6677], ["Br", "4c", 0.1907, 0.1907, 0.4921], ["Br", "4c", 0.1956, 0.1956, 0.1786], ["Br", "4c", 0.2136, 0.2136, 0.8315]], "relaxed_in": "r²SCAN+rVV10", "starting_structure": "a calculated one from the Alexandria database"}, "ground_state": {"method": "r²SCAN+rVV10", "program": "dft", "energy_above_hull_meV_per_atom": 66, "magnetic_order": "none"}, "notes_on_the_results": {"notes": ["By Löwdin's projections, Br1's p orbital along the axis of Vzz holds 1.95 electrons, and the two across it 1.76 each on average; Br2's p orbital along the axis of Vzz holds 1.96 electrons, and the two across it 1.76 each on average; Br3's p orbital along the axis of Vzz holds 1.96 electrons, and the two across it 1.76 each on average. These counts move charge from anions to cations, so they compare only between sites with like neighbours, and to about 0.03 electron. In our tests an imbalance of under 0.2 electron followed the gradient poorly.", "Where the asymmetry is near 1, Vzz's sign and axis say little."]}, "run_times": {"this_property": ["r²SCAN+rVV10 single point with electric field gradients (18 atoms, 64 k-points): 61 s on 4 vCPUs (Intel Xeon).", "r²SCAN+rVV10 single point (18 atoms, 64 k-points): 87 s on 4 vCPUs (Intel Xeon).", "Together these used 9.9 vCPU-minutes."]}}